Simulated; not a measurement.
{"material": "amorphous As₁₃Se₅₆Te₃₁", "nominal_atomic_percent": {"As": 13.0, "Se": 56.0, "Te": 31.0}, "how_its_cells_were_made": "A learned potential (a NEP) cooled 6 melts of about 100 atoms (starting temperature 1200 K) at 0.7 K/ps, under 0.3 GPa, and another, PET-MAD, annealed them. VASP, in r²SCAN+rVV10 without spin, then relaxed each glass's atoms and volume at 0 K. The melts were cooled under a load, which was chosen to bring six trial glasses near their measured densities. So fast a quench leaves more disorder than a real glass has, and the composition may really crystallise or unmix.", "cell": "Number 6 of 6. One cell's values scatter about the glass's.", "atoms_in_the_cell": {"As": 14, "Se": 58, "Te": 32}, "structure": {"method": "A learned potential's quench, last relaxed in r²SCAN+rVV10 by our DFT code.", "cubic_cell_side_angstrom": 14.995, "positions_angstrom": {"As": [[10.67, 3.84, 9.55], [4.86, 1.48, 14.29], [5.74, 0.86, 10.96], [8.09, 5.8, 0.89], [10.03, 2.81, 6.46], [12.66, 6.49, 13.75], [8.43, 12.83, 12.09], [6.72, 4.1, 12.33], [9.77, 7.11, 7.95], [7.13, 12.58, 6.76], [12.59, 0.85, 3.57], [9.86, 8.68, 12.96], [7.07, 8.65, 2.69], [1.4, 6.71, 4.68]], "Se": [[8.76, 5.28, 9.25], [0.89, 11.69, 10.09], [2.93, 2.72, 14.94], [14.58, 0.37, 10.94], [10.66, 6.51, 12.31], [14.57, 6.08, 12.28], [14.58, 8.53, 6.31], [2.87, 11.39, 5.3], [11.77, 6.14, 7.07], [9.43, 13.26, 6.86], [1.24, 12.72, 1.4], [5.95, 11.11, 13.35], [10.25, 3.17, 11.82], [7.15, 5.6, 2.97], [2.91, 5.22, 3.5], [14.13, 2.65, 2.85], [7.02, 10.92, 1.73], [3.48, 5.86, 7.67], [2.28, 11.14, 13.31], [9.23, 1.03, 5.05], [1.04, 12.18, 6.57], [0.23, 5.07, 6.01], [3.47, 14.87, 11.15], [12.74, 14.7, 1.37], [6.28, 1.11, 8.64], [4.19, 7.0, 2.39], [9.17, 0.16, 11.92], [10.52, 10.37, 9.53], [14.3, 14.58, 4.75], [13.83, 12.49, 13.36], [5.66, 9.6, 7.56], [1.29, 8.62, 0.22], [2.89, 0.35, 4.1], [4.74, 3.06, 11.39], [0.18, 8.36, 12.09], [6.93, 13.19, 13.94], [9.71, 8.68, 3.18], [8.82, 9.53, 10.89], [8.67, 2.77, 3.54], [12.5, 2.77, 6.19], [5.63, 0.43, 1.37], [12.57, 4.14, 14.42], [5.69, 6.19, 12.84], [1.07, 0.05, 1.67], [6.92, 12.87, 10.15], [6.6, 13.64, 4.58], [11.81, 10.02, 13.04], [6.19, 3.88, 5.92], [12.52, 2.88, 12.43], [10.39, 3.0, 1.95], [6.42, 3.32, 14.61], [3.21, 12.27, 0.17], [8.81, 6.69, 5.76], [9.81, 1.79, 8.6], [14.46, 6.98, 3.14], [7.22, 8.03, 0.43], [7.49, 10.28, 6.18], [14.84, 8.04, 8.55]], "Te": [[2.71, 2.55, 7.47], [10.19, 12.13, 4.57], [8.92, 0.88, 14.4], [10.45, 10.79, 1.68], [3.24, 7.31, 9.74], [13.51, 1.51, 8.15], [12.25, 10.26, 5.62], [10.9, 12.92, 9.77], [2.65, 8.99, 2.38], [2.25, 13.36, 8.5], [6.33, 6.44, 6.43], [13.15, 9.37, 10.89], [1.0, 13.2, 12.13], [0.27, 6.33, 0.86], [4.75, 1.89, 3.19], [1.64, 1.86, 11.19], [13.22, 5.96, 9.12], [10.26, 14.13, 1.09], [4.74, 11.86, 11.21], [13.06, 9.99, 1.38], [5.31, 3.6, 8.31], [12.2, 4.67, 2.81], [11.99, 13.85, 12.26], [14.0, 11.13, 3.72], [1.03, 2.91, 4.94], [3.91, 0.24, 6.49], [3.64, 9.08, 6.06], [10.55, 6.89, 1.54], [5.28, 11.93, 3.29], [5.81, 7.55, 10.68], [1.09, 1.15, 14.18], [13.12, 14.03, 6.95]]}}, "density": {"method": "The volume that VASP's r²SCAN+rVV10 gave after the learned potential's quench.", "known_error": "It was about 4% under the measured density in 32 chalcogenide glasses and films.", "g_per_cm3": 4.78}, "thermal_conductivity": {"method": "Calculated by the harmonic theory of Allen and Feldman, in r²SCAN+rVV10 without spin, by our plane-wave PAW DFT code. That relaxed the cell's atoms again at its volume, to 0.003 eV/Å, and found its force constants by perturbation theory, at 300 eV and Γ. They were interpolated to 4×4×4 wavevectors, with the long-ranged forces of the Born charges. A mode's diffusivity sums its couplings to the others by the heat flux, and we gave that sum's delta function a Gaussian's standard deviation of 0.31 meV, which is four spacings of the lower half of the modes. The modes have Bose–Einstein statistics, and the structure is frozen at every temperature. Anharmonicity, the long free paths of sound waves, any electrons' heat and a film's interfaces are left out.", "known_error": "It usually reads low, and it failed its check on changes. For about 35 chalcogenide glasses and films at room temperature, it gave a median of about 0.75 of the measured value, and 0.6 to 1.15 for eight in ten. Most bulk selenides read about 0.7, as did Ge₂Sb₂Te₅, the best-measured film, while one laboratory's films and two Te-rich glasses mostly read high. It followed the changes among bulk Ge–Ga–Se glasses, but among like tellurides it did worse than assuming none. Other temperatures are unchecked, and many such glasses soften or crystallise below 600 K.", "cautions": ["Some of these results are doubtful; see the notes after them."], "at_300_k_w_per_m_k": 0.128, "along_x_y_and_z_at_300_k_w_per_m_k": [0.126, 0.119, 0.139], "by_temperature_w_per_m_k": {"100 K": 0.12, "150 K": 0.125, "200 K": 0.127, "250 K": 0.127, "300 K": 0.128, "400 K": 0.128, "500 K": 0.129, "600 K": 0.129}, "notes_on_the_results": {"cautions": ["In this cell, some interpolated modes away from Γ are imaginary, and are left out."]}}, "dielectric_response": {"method": "Perturbation theory in r²SCAN+rVV10 by our DFT code, on one shifted k-point, with the ions' part from the harmonic modes at Γ. One soft mode can dominate that part in a cell.", "known_error": "These weren't checked against measurements, and defect levels in a quenched cell's gap can inflate them. In 99 chalcogenide cells the electronic constant was a median 6% above that of a method in VASP, and the static one 9%. In this cell, the program warned that the k-points may be too few for this response.", "electronic_dielectric_constant": 11.1, "static_dielectric_constant": 22.9, "mean_born_charges_e": {"As": 1.73, "Se": -0.88, "Te": 0.84}}, "run_times": ["r²SCAN+rVV10 relaxation, perturbation theory with a field and Allen–Feldman sums in our DFT code (104 atoms): 3,639 s on 16 vCPUs (AMD EPYC)."]}